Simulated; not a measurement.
{"formula": "GdRh2B2C", "space_group": "I4/mmm", "property": "magnetic moments under pressure", "method": {"name": "r²SCAN, from cells of slightly less and more volume with the shape and atoms relaxed, at 0 K", "program": "dft", "known_error": "In our tests of r²SCAN on three strongly magnetic metals, the net moment's fall with pressure was within 12% of the measured one in two of them, but three times too small in YFe₂, and in 29 crystals whose d ln m/d ln V was 1 or more, another meta-GGA found no magnetic order in half, and typically differed by a factor of two in the rest."}, "notes": ["The remaining notes are on the crystal's structure and ground state.", "r²SCAN can choose the wrong magnetic order in a metal."], "caution": "The crystal's structure or ground state is in some doubt; see the notes after the results.", "values": {"log_moment_slope_with_log_volume": 0.04, "hydrostatic_bulk_modulus_GPa": 211}, "structure": {"cell": {"a": 3.79, "c": 10.323}, "sites": [["Gd", "2a", 0, 0, 0], ["Rh", "4d", 0, 0.5, 0.25], ["B", "4e", 0, 0, 0.3552], ["C", "2b", 0, 0, 0.5]], "relaxed_in": "r²SCAN", "starting_structure": "a calculated one from the Materials Project"}, "ground_state": {"method": "r²SCAN", "program": "dft", "energy_above_hull_meV_per_atom": 0, "magnetic_order": "ferromagnetic", "kind_of_order_is_decided_in_this_method": false}, "notes_on_the_results": {"notes": ["With 2% less and more volume (steps of 0.02 in ln V), and the shape and atoms relaxed, in the same magnetic order, the pressure changes by +4.40 and −4.03 GPa, which is a bulk modulus of 211 GPa. Each 1% of volume changes a by 0.34% and c by 0.32%.", "The integral of the spin density's size, which is 1.22 μB per atom, changes by −0.07% when squeezed and by +0.08% when stretched, so d ln m/d ln V is 0.04. The net moment doesn't change.", "The remaining notes are on the crystal's structure and ground state.", "The magnetic order is undecided, since the lowest states are too close to rank with confidence."]}, "run_times": {"this_property": ["r²SCAN relaxation in a fixed cell, 5 runs (6 atoms, 1,200 k-points, spin-polarised): from 9 s (2 steps) to 15 s (3 steps) on 16 vCPUs (AMD EPYC), summing to 57 s."]}}